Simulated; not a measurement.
{"formula": "FeNi", "space_group": "P4/mmm", "property": "orbital make-up of the electronic states", "method": {"name": "r²SCAN, with Löwdin's projections of the states", "program": "our DFT code", "known_error": "In our tests on 61 crystals, our DFT code and VASP agreed within 0.05 eV on a centre and 1 point on a share nine times in ten, but another choice of orbitals often changes a share by 10 to 60% of itself, and typically moves a centre by 0.1 eV, or by 0.3 for an early metal's d and 0.7 for a metal's p."}, "notes": ["Our DFT code projects the states on free atoms' orbitals, made orthogonal by Löwdin's method, and our own script averages over energy, so counts and shares are approximate.", "A shell's centre is the mean energy of the middle 80% of its filled states, over all its element's atoms, and its marks are the means around their 10% and 90% points. Its count includes its share of the bonds, so a formally empty shell has one too.", "Energies are from the Fermi level, and states are counted down to −12 eV. A shell may have gaps between its marks, so its centre is a mean and needn't be a level. Weight in a distant band can pull a mark far out, and the centre too.", "Densities of states are of both spins, and are converged to about 5%, except beside narrow peaks and in dips. Those at the Fermi level are averaged over about 0.1 eV, so beside a steep edge they take in its tail.", "The rest of the states lies in shells that aren't named, such as most elements' outer s, or in no orbital, as between the atoms. Most metals' empty p shells aren't projected on, so their neighbours' counts and shares take in part of that weight.", "The remaining notes are on the crystal's structure and ground state.", "r²SCAN can give a metal moments that are too large, or that the real one lacks, and can choose the wrong order."], "structure": {"cell": {"a": 2.513, "c": 3.533}, "sites": [["Fe", "1a", 0, 0, 0], ["Ni", "1d", 0.5, 0.5, 0.5]], "relaxed_in": "r²SCAN", "starting_structure": "a measured one from the Crystallography Open Database"}, "values": {"filled_shells": {"Fe 3d": {"electrons_per_atom": 6.7, "centre_eV": -2.99, "lower_mark_eV": -5.0, "upper_mark_eV": -0.9}, "Ni 3d": {"electrons_per_atom": 8.8, "centre_eV": -2.33, "lower_mark_eV": -4.2, "upper_mark_eV": -1.0}}, "states_at_the_fermi_level_per_eV_per_atom": 0.61, "mean_states_per_eV_per_atom_in_ranges_from_the_fermi_level": {"−1.5 to 0 eV": 1.4, "−0.3 to 0 eV": 0.71, "0 to 0.3 eV": 0.53, "0 to 1.5 eV": 0.71}, "shares_at_the_fermi_level_percent": {"Fe 3d": 51, "Ni 3d": 32, "the rest": 17}, "states_at_the_fermi_level_per_eV_per_atom_of_its_element": {"Fe 3d": 0.62, "Ni 3d": 0.39}}, "ground_state": {"method": "r²SCAN", "program": "our DFT code", "energy_above_hull_meV_per_atom": 0, "magnetic_order": "ferromagnetic"}, "notes_on_the_results": {"notes": ["Within 1.5 eV of the Fermi level the density of states, per eV and atom and averaged over about 0.1 eV, is highest (3.31) at −1.35 eV. It stays above half of that from −2.18 to −1.12 eV. Within 1.5 eV of the Fermi level it is lowest (0.40) at +0.55 eV."]}, "run_times": {"this_property": ["Our DFT code, r²SCAN single point with density of states (2 atoms, 1,960 k-points, 12,844-point k-mesh for the density of states, spin-polarised): 20 s on 4 vCPUs (AMD EPYC)."]}}